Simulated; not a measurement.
{"formula": "InGaAsP", "space_group": "R3m", "property": "a calculation that gave no result", "of": {"calculation": "a switching path"}, "method": {"name": "a switching path, for the crystal as relaxed in r²SCAN+rVV10", "program": "The DFT code for the ground state"}, "caution": "The crystal's structure or ground state is in some doubt; see the notes after the results.", "structure": {"cell": {"a": 4.065, "c": 20.116}, "sites": [["In", "3a", 0, 0, 0], ["Ga", "3a", 0, 0, 0.4948], ["As", "3a", 0, 0, 0.6158], ["P", "3a", 0, 0, 0.1266]], "relaxed_in": "r²SCAN+rVV10", "starting_structure": "a calculated one from the Alexandria database"}, "ground_state": {"method": "r²SCAN+rVV10", "program": "dft", "energy_above_hull_meV_per_atom": 88, "magnetic_order": "none"}, "notes_on_the_results": {"notes": ["The polarisation would be the change from a reference, a non-polar structure halfway to the reversed crystal, and each one that DFT was given couldn't be relaxed, or changed too far as it relaxed. The search found only far references, which take a large shear, or a shift of over 1.2 Å for some atom or 0.56 Å as a root mean square. A real crystal may well not switch by so long a route.", "The remaining notes are on the crystal's structure and ground state.", "In r²SCAN+rVV10, a gap as narrow as this crystal's is often half the real one, or less."]}, "run_times": {"this_calculation": ["r²SCAN+rVV10 relaxation (4 atoms, 192 k-points, 17 steps): 31 s on 4 vCPUs (Intel Xeon).", "r²SCAN+rVV10 relaxation, 2 runs (4 atoms, 5 steps): 15 s (2,592 k-points) and 19 s (500 k-points) on 16 vCPUs (Intel Xeon).", "Together these used 11 vCPU-minutes."]}}